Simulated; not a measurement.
{"defect": "Ge in place of Si", "place": "1.2 Å into the amorphous SiO₂ from interface 1, strained Si₀.₅Ge₀.₅(001) under SiO₂", "stack": "SiO₂ on strained Si₀.₅Ge₀.₅(001)", "series": ["Ge on the Si site of amorphous SiO₂ in a stack of SiO₂ on strained Si₀.₅Ge₀.₅(001), by its depth at interface 1, strained Si₀.₅Ge₀.₅(001) under SiO₂"], "model": "The clean cell has 208 atoms and is 10.9 × 10.9 Å in the plane. It repeats 18 Å of Si₀.₅Ge₀.₅ and 12 Å of amorphous SiO₂, with no vacuum. In the plane the Si₀.₅Ge₀.₅ has r²SCAN's lattice constant of Si (a = 5.444 Å). The alloy is ordered, but its atoms that bond to the film's anions are all Si, and so are those that bear H. Its band edges are those of a 16-atom cell, which in r²SCAN lay within 0.06 eV (about 10% of the gap) of the mean of six random 64-atom ones. The film is one small, fully bonded network of about 2.2 g/cm³, which stands in for the glass. The channel's atoms with one, two and three bonds to O number 2, 5 and 2 at interface 1, and 2, 5 and 0 at interface 2. The cell has the bonds of a model of SiO₂ on Si(001). That is one of 48 networks that were annealed by switching bonds under a model of springs, with six H atoms on chosen sorts of site. The learned potential PET-MAD relaxed the lowest, and r²SCAN chose among eight for a low energy, a clean gap, a small field in the channel and a usual density. The cell was aged until 47 anneals and pushes with PET-MAD proposed nothing that r²SCAN put 0.01 eV lower. r²SCAN then relaxed its atoms and its period. A real interface has many local structures, and this is only one. The disorder of so small a cell leaves a built-in field of about 0.5 V/nm in the film, in HSE06, which shifts its levels with depth.", "method": "Plane-wave PAW DFT in our DFT code, with waves that fade out about a cutoff of 510 eV and end at 561, the one k-point (¼, ¼, ¼) and 0.01 eV of Gaussian smearing. The meta-GGA r²SCAN and the screened hybrid HSE06 each relaxed all the atoms, at a fixed lattice. The learned potential PET-MAD, which knows no charge, relaxed 44 starts near this site and proposed 9 forms. Rough neutral single points, and then the relaxed states' orbitals, suggested which charges could be stable with the Fermi level between about -1.6 and 2.5 eV on HSE06's scale below. No charge past ±4 was tried, nor past ±2 in a cell that differs from the clean one only by an O atom or an added H. r²SCAN relaxed the likeliest forms, and some that were built by rule, with the charge 0 or −1. In each charge that it held, it also relaxed any new form among the lowest two that another learned potential found from those forms and 32 or more distortions. That search had two rounds, whose starts and forms are counted together, repeats included. The second had more and other distortions, and handed up to twice as many forms to r²SCAN. HSE06 relaxed the lowest of them and further starts, with the charge 0 or −1. Each charge's lowest state was then solved again, in every functional, with a free spin and a search for lower electronic states. A charge counts only if it stays at the defect. Its periodic images are removed by this study's own solution of Komsa and Pasquarello's model, with a Gaussian charge and a fitted dipole between layers of calculated permittivity, lined up at the far atoms. As a check, HSE06 relaxed each state again in a cell of twice the area, without that search. A layer's band edges are calculated apart, in the same functional on a k-mesh, and lined up by the potential at its inner atoms. They are the bulk material's, and lack a thin layer's confinement, though a monolayer's are those of the lone sheet. A crystal's have r²SCAN's shift from spin–orbit coupling, which nothing else has, and a glass's lie in the tails of its bands. No energy has vibrations or temperature.", "known_errors": "Against 10 measured levels of dangling bonds at Si and SiC under SiO₂, HSE06 was 0.58 eV off on average (28% of the gap). That failed our check, as it did no better between like cases than predicting no change. On Si its +1/0 levels were on average 0.31 eV too low (28%), and its 0/−1 levels 0.13 eV too high (12%). On SiC those of a C adatom over a second-layer C, which may not be the measured centre, were 2.01 eV too high (62%). Against 46 measured levels of main-group defects in bulk crystals, placed in the middle of such stacks' channels, HSE06 gave a value for 43, and was 0.13 eV off on average (7% of the gap). That missed our marks, but beat predicting no change between like cases. Against 24 measured levels of transition metals placed likewise, HSE06 was 0.18 eV off on average (13% of the gap). That passed our check. Against 9 measured levels in insulators, which are less surely assigned, HSE06 gave a value for 7, and was 0.54 eV off on average (8% of the insulator's calculated gap), mostly too low. That missed our marks, but beat predicting no change between like cases. Against 36 measured valence offsets at insulators, HSE06 was 0.73 eV off on average (36% of their size), mostly too low. That missed our marks, but beat predicting no change between like cases. HSE06's isotropic hyperfine couplings were a median of 22% from 9 measured ones. That missed our marks, but beat predicting no change between like cases. This stack's HSE06 barrier for electrons from Si₀.₅Ge₀.₅ into amorphous SiO₂, as a mean over its interfaces, is 0.70 eV (23%) under one laboratory's measurement. A 4×4 k-mesh moved r²SCAN's formation energies of seven defects by up to 0.03 eV (about 1%) in a stack on Si that is 12 Å wide, and a Si vacancy's by 0.18 eV (about 5%) in one of 11 Å. The search for forms had one round unless the method says two, and it can miss a lower one, above all in a glass. After one round, a harder search put some charge over 0.1 eV lower in r²SCAN in 18 of 70 random defects, by 0.55 eV on average (19% of those formation energies) and up to 1.3. After two, a third round did so in 8 of 50 others, by 0.47 eV on average (23% of those formation energies) and up to 1.0. A state with fewer than two unpaired electrons had our DFT code's light search for lower electronic states, and its standard one lowered none of 180 such states. In 139 defects, VASP's r²SCAN levels on the same structures differed by 0.02 eV on average (0.8% of the first layer's HSE06 gap).", "notes": ["None of the other charges that were tried gave HSE06 a deep level in that range. This cell can't show a shallow level.", "The defect may have further levels in its own layer's wider gap, since a charge whose orbital lies in the bands of Si₀.₅Ge₀.₅ can't be kept on it here."], "conventions": "Edges, levels and orbitals count from each functional's own valence edge of Si₀.₅Ge₀.₅, where that layer comes nearest to the defect. A formation energy has the Fermi level there, and exchanges atoms with Ge and Si. A solid element has its r²SCAN structure, a dense k-mesh, and no spin unless it's Cr, Mn, Fe, Co or Ni. Atoms keep their numbers in the clean stack. The near atoms' places count from the defect's centre, with z across the layers. Each is at its periodic image nearest that, so a bond may cross the cell's edge. An IAO charge is an atom's charge in our DFT code's intrinsic atomic orbitals.", "the_site_in_the_clean_stack_in_HSE06": {"atoms": [{"atom": "Si131", "bonds_angstrom": ["O 1.610", "O 1.615", "O 1.624", "O 1.629"], "bond_angles_degrees": [106.7, 107.3, 108.9, 110.5, 111.3, 112.0], "iao_charge": 1.83}]}, "band_edges_eV": {"HSE06": {"Si₀.₅Ge₀.₅": {"valence": 0.0, "conduction": 0.74}, "amorphous SiO₂": {"valence": -4.07, "conduction": 3.41}}, "HISS": {"Si₀.₅Ge₀.₅": {"valence": 0.0, "conduction": 0.98}, "amorphous SiO₂": {"valence": -4.61, "conduction": 3.94}}, "TASK": {"Si₀.₅Ge₀.₅": {"valence": 0.0, "conduction": 0.72}, "amorphous SiO₂": {"valence": -3.88, "conduction": 4.62}}, "r²SCAN": {"Si₀.₅Ge₀.₅": {"valence": 0.0, "conduction": 0.42}, "amorphous SiO₂": {"valence": -3.45, "conduction": 2.91}}, "G₀W₀ from HSE06, in the bulk crystal, on HSE06's scale, with no like correction to the defect's levels": {"known_error": "G₀W₀'s edges aren't shown to be better than the hybrids'. It has no vertex terms or vibrations, its gap of Si is 1.41 eV, or 26% over the 1.12 measured at room temperature, and a start from r²SCAN made seven crystals' gaps 6 to 15% narrower.", "Si₀.₅Ge₀.₅": {"valence": -0.55, "conduction": 0.43}}}, "lowest held charges as the Fermi level rises through the gap of Si₀.₅Ge₀.₅": {"HSE06": ["0"], "HISS": ["0"], "TASK": ["0"], "r²SCAN": ["0"]}, "charge_states": [{"charge": "0", "formation_energy_eV": {"HSE06": 3.68, "HISS": 3.89, "r²SCAN": 3.77}, "in_HSE06": {"net_spin_moment_mu_B": 0, "atoms": [{"atom": "Ge209", "bonds_angstrom": {"O190": 1.721, "O204": 1.729, "O196": 1.739, "O191": 1.744}, "bond_angles_degrees": [104.8, 106.6, 109.0, 110.3, 112.8, 113.1], "iao_charge": 1.7}], "new_bonds_angstrom": {"O190–Ge209": 1.72, "O191–Ge209": 1.74, "O196–Ge209": 1.74, "O204–Ge209": 1.73}, "largest_move_of_a_host_atom_angstrom": {"within 5 Å": 0.19, "beyond": 0.11}, "included_correction_for_periodic_images_eV": 0.0, "near_atoms_angstrom": {"Ge209": [0.0, 0.0, 0.0], "O190": [1.48, -0.41, -0.78], "O204": [0.46, 0.48, 1.6], "O196": [-0.71, 1.4, -0.75], "O191": [-1.06, -1.39, -0.02], "Si134": [0.3, 1.83, 2.47], "Si125": [-2.66, -1.68, 0.18], "Si99": [2.09, -1.08, -2.13], "Si104": [-1.24, 2.1, -2.13], "O179": [-1.29, 2.08, 2.68], "O201": [-2.91, -1.35, 1.76], "O192": [0.95, 3.15, 1.8], "H109": [-1.05, -3.69, -0.92], "O166": [1.83, -2.67, 2.43], "Ge91": [0.46, -2.28, -3.39], "Ge103": [-3.72, -0.49, -1.7], "O183": [3.29, -0.38, 2.52]}}, "change of HSE06's formation energy in a cell of twice the area, eV": 0.0, "higher_forms_without_the_electronic_search": {"r²SCAN": [{"eV_higher": 0.56, "net_spin_moment_mu_B": 0, "new_bonds_angstrom": {"Ge103–O191": 1.83, "Si104–Ge209": 2.62, "Si125–O196": 1.63, "O190–Ge209": 1.77, "O196–Ge209": 1.8, "O204–Ge209": 1.77}, "broken_bonds_angstrom": {"Ge103–Si125": 3.21, "Si104–O196": 3.87}}, {"eV_higher": 0.88, "net_spin_moment_mu_B": 0, "new_bonds_angstrom": {"Ge103–O191": 1.83, "Si125–Ge209": 2.58, "O190–Ge209": 1.78, "O196–Ge209": 1.81, "O204–Ge209": 1.78}, "broken_bonds_angstrom": {"Ge103–Si125": 3.32}}]}}], "to_add_to_HSE06's_formation_energies_eV": {"with Si from amorphous SiO₂ that is in equilibrium with the element O": -8.58}, "charges_tried_and_not_held": {"HSE06": {"−1": "an electron lay in the stack's own empty states, wholly or in part"}, "r²SCAN": {"−1": "an electron lay in the stack's own empty states, wholly or in part"}}, "agreement_of_the_functionals": {"formation_energies_of_one_sign": "1 of 1"}, "run_times": ["r²SCAN relaxation in our DFT code (208 atoms): 57 s on 16 vCPUs (AMD EPYC).", "search of the defect's forms with the learned potential PET-MAD, 2 runs (208 atoms): 229 to 304 s each on 16 vCPUs (AMD EPYC).", "r²SCAN single point with a search for lower states in our DFT code (208 atoms): 113 s on 16 vCPUs (AMD EPYC).", "r²SCAN rough single points on the proposed forms in our DFT code, 2 runs (208 atoms): 28 to 105 s each on 16 vCPUs (AMD EPYC 9755).", "r²SCAN relaxation in our DFT code, 6 runs (208 atoms): 11 to 20 s each on one H100.", "relaxations with a learned potential, and not DFT, 2 runs (208 atoms): 2 to 4 s each on one shared H100.", "r²SCAN single point with a search for lower states in our DFT code (208 atoms): 11 s on one H100.", "HSE06 relaxation in our DFT code (208 atoms): 292 s on 16 vCPUs (AMD EPYC).", "HSE06 single point with a search for lower states in our DFT code (208 atoms): 31 s on one H200.", "HSE06 relaxation in our DFT code, 3 runs (208 to 416 atoms): 20 to 57 s each on one H100.", "HSE06 single point with a search for lower states in our DFT code (208 atoms): 33 s on one H100.", "HISS single point with a search for lower states in our DFT code, 2 runs (208 atoms): 47 to 64 s each on one H100.", "TASK single point with a search for lower states in our DFT code (208 atoms): 11 s on one H100.", "TASK single point with a search for lower states in our DFT code (208 atoms): 99 s on 16 vCPUs (AMD EPYC).", "HSE06 relaxation in our DFT code (416 atoms): 37 s on one H200."]}